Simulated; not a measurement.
{"formula": "W2Mo", "space_group": "I4/mmm", "property": "optical response and colour of a metal", "method": {"name": "r²SCAN", "program": "dft", "known_error": "In our tests on 21 metals, its reflectance near 633 nm missed the measured one by 4 percentage points in the median, but by 19 to 28 in copper, TiN and AuAl₂, and in an earlier test by 38 in VN."}, "notes": ["The spectrum is that of independent particles, without local fields or spin–orbit coupling. The free electrons' damping isn't calculated, but taken as 0.1 eV. The transitions between bands are smeared by 0.1 eV, and their lifetimes, which would smooth peaks and dips, are left out.", "A reflectance is a flat surface's at normal incidence, and the colour is that of its mirror reflection in daylight. They and ε are means over polarisations. The film is free-standing and has that mean ε, and the sunlight is AM1.5G. The sphere is far smaller than the wavelength, and a value for a range is a mean over photon energy.", "The lowest plasmon is taken as the first energy at which ε₁ rises through zero with an ε₂ under 2, or under 5 if that zero is sharp. The strongest peak of energy loss can lie far higher. Over 8 eV ε₁ often grazes zero, so the plasmon can be many eV wide, and another zero could have counted. Its energy hasn't been tested against measurement."], "values": {"unscreened_plasma_energy_of_free_electrons_eV": 7.66, "polarisation_of_plasmon_and_onset": "none, as they are those of the mean ε", "lowest_plasmon_eV": 10.54, "interband_onset_eV": null, "reflectance_percent": {"450 nm": 53, "550 nm": 56, "633 nm": 57, "650 nm": 56}, "permittivity_at_633_nm": {"ε1": 5.4, "ε2": 29}, "interband_ε2": {"0.5 eV": 20, "0.75 eV": 25, "1 eV": 21, "1.25 eV": 17, "1.5 eV": 19, "2 eV": 28, "3 eV": 25, "5 eV": 25}, "colour_CIELAB": {"L*": 80, "a*": 0, "b*": 2, "C*": 2}, "sunlight_absorbed_by_an_opaque_piece_percent": 37, "daylight_through_a_10_nm_film_percent": 16, "width_of_hyperbolic_range_eV": 0.0, "absorption_of_a_small_sphere_in_water_um2_per_um3": {"400 to 700 nm": 9.7, "700 to 1350 nm": 5.3}, "mean_interband_ε2_from_800_to_2500_nm": 20}, "structure": {"cell": {"a": 3.162, "c": 9.49}, "sites": [["W", "4e", 0, 0, 0.3335], ["Mo", "2a", 0, 0, 0]], "relaxed_in": "r²SCAN", "starting_structure": "a calculated one from the Alexandria database"}, "ground_state": {"method": "r²SCAN", "program": "dft", "energy_above_hull_meV_per_atom": 2, "magnetic_order": "none"}, "notes_on_the_results": {"notes": ["The free electrons' plasma energy is 7.66 eV (7.7 across c and 7.6 along c). The mean ε₁ first rises through zero at 1.49 eV, but with an ε₂ of 21 that is too damped to count as a plasmon. The lowest zero that is sharp, or has little loss, is the plasmon at 10.54 eV.", "Up to 8 eV, the mean ε₂ of the transitions between bands has local peaks of 28 at 2.0 eV and 26 at 5.2 eV. It is already over 1 at 0.3 eV, the lowest energy that is looked at, so no onset is given. A clear window, in which it stays under 1 just above the plasmon, is looked for only where the plasmon lies under 5 eV.", "Between 0.5 and 5 eV, a small sphere of it in water absorbs with its most prominent peak at 1.44 eV, where its cross-section for each volume is 7.6 μm² per μm³ and ε is −1.9 + 20i. By 5 eV that cross-section has risen further, to 21. The sphere's plasmon needs ε₁ near −3.5 and a small ε₂.", "From 5.01 eV to 5.10 eV, ε₁ is negative for one polarisation and positive for another. But to count as hyperbolic it has to be larger in size than ε₂ in both, and no such range is 0.05 eV wide. Within that stretch it comes nearest at 5.06 eV, where ε is −0.91 + 24i across c and 1.0 + 26i along c."]}, "run_times": {"this_property": ["r²SCAN single point with independent-particle optics (3 atoms, 1,200 k-points, 300-point k-mesh for the optics, 55 bands, k·p interpolation between the k-points): 52 s on 4 vCPUs (Intel Xeon)."]}}